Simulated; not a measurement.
{"material": "amorphous InGaZnO₄", "defect": "Pd in place of In", "method": "These results are calculated by density functional theory, in the hybrid HSE06 unless a key names another functional. The film is modelled by 6 periodic cells, with no surface, which were chosen from 8 for a low energy and a wide gap. First the learned potential PET-MAD-S 1.6 quenched them from the melt at about 60 K/ps, with springs to keep hot anions from pairing. r²SCAN then aged each by keeping whichever of over 100 local disturbances lowered it, and r²SCAN+rVV10 relaxed it to zero stress. Plain r²SCAN then relaxed its atoms once more. Each site is a random In atom of a cell. The film only relaxes about the defect, and isn't melted or annealed with it, so an impurity that was there during growth may be bonded otherwise. Our plane-wave PAW DFT code relaxed each charge at fixed volume and spin, first in r²SCAN (500 eV) from distorted starts and from the neighbouring charges' structures, and then in HSE06 (450 eV) from the best of those, at the k-point (¼, ¼, ¼), with Γ too for the band edges. Spin–orbit coupling and zero-point motion are left out. Charged cells have Kumagai and Oba's correction, and vertical levels that of Gake et al., both in our own code, with the film's dielectric constants from perturbation theory in r²SCAN, at Γ in one to three of its cells. A carrier that is trapped away from the defect gets a point charge of its own, even in a neutral cell. Where such a neutral has one pair and no spin, the defect's point charge is shifted by the dipole of the ions' moves. With a distant carrier the correction is rough, and can be off by more than the error stated below.", "known_error": "In our tests, mostly on vacancies, H and main-group guests in oxides and nitrides, a site's thermodynamic level in HSE06 moved by 0.05 eV in VASP at the same structures (root mean square), by 0.2 in a cell four times as large, and by 0.2 with 60% more starts, which moved a mean of six sites by 0.1. Most hardly moved, and a few by 1 eV or more. Those starts moved HSE06's vertical levels by 0.4 eV, and formation energies in both HSE06 and r²SCAN by 0.2, apart from two sites in Si₃N₄. Where we compared them, HSE06's gaps of such cells lay from about 1.5 eV under measured ones (SiO₂ and AlN) to about 1 over (Nb₂O₅), so whether a level near an edge is in a real film's gap isn't settled.", "check_against_measurements": "In HSE06, eleven vertical levels in amorphous oxides were 0.9 eV from measured absorption, photoemission and detrapping energies (root mean square), which misses our bar of 0.6, though an absorption also has the attraction that these leave out. The error in a change was 1.2 eV, against 2.1 for predicting none. HSE06's thermodynamic levels in two silicate glasses failed against redox potentials in melts: under 80% of pairs were in order, and changes were worse than predicting none. A melt compensates each charge and these cells don't, and the errors follow the defect's charge, by about 1 eV for each unit.", "definitions": "A level is the Fermi level at which two relaxed charges are equal in energy, whatever barrier lies between them. A vertical level keeps the atoms of its first charge, and has no attraction between electron and hole. Each method's edges are its own highest filled and lowest empty levels of the same cell with nothing added. They can be tail states, and they and the film's own traps can lie on the miscoordinated atoms that a fast quench leaves. U is the level at which a charge gains an electron less that at which it loses one. It is given only at sites where every carrier is on or beside the defect, and the spin on the Pd changes in both steps with no bond between anions made or broken, so its mean needn't be the difference of the mean levels. A carrier counts as spread if under about half of it lies in a sphere of 15 atoms' volume. So small a cell can't hold a shallow, hydrogen-like state. A state with no unpaired electron is spin-restricted. Some vertical levels' final states were also tried with two unpaired electrons, of parallel or opposed spins, and the lowest that is on or beside the defect counts. Each method has its own state of each charge, which is the lowest that it found before any correction, except that one with a spread carrier has to be 0.7 eV lower to count, and one with a carrier trapped elsewhere 0.5 eV. Charges that weren't tried can be lower, as the film itself can trap further carriers. A bond is any contact within 0.45 Å of the covalent radii's sum that no third atom bridges at over 80°. But two cations, or two anions, that have two N or O neighbours in common count as bonded only if they share a filled orbital near the gap. Formation energies have the Fermi level at the method's own valence edge, and exchange atoms with fcc Pd and tetragonal In. They leave out what the glass itself gained, where undoing the defect shows a gain. If the Pd held all the change, its formal valence would be the charge plus 3. An atom's spin or share is that in its Voronoi cell. Where a state lists contacts between the film's cations, two that have an N or O neighbour in common appear only if they share a filled orbital near the gap. A real bond can be missing from that list.", "charges_tried": ["+1", "0", "−1", "−2", "−3"], "site": "4 of 6", "place_angstrom": [3.87, 2.98, 3.33], "bonds_of_the_In_that_was_there_in_r2scan": "O at 2.09, O at 2.12, O at 2.14, O at 2.17, O at 2.27, O at 2.41 Å", "the_host_cells_atoms_by_number_of_bonds_in_r2scan": {"Ga": {"4": 9, "5": 5, "6": 1}, "In": {"5": 5, "6": 10}, "O": {"3": 24, "4": 36}, "Zn": {"4": 11, "5": 4}}, "structure_before_relaxing_made_from_the_r2scan_host": {"lattice_angstrom": [[10.903, -0.011, -0.027], [-0.012, 10.698, -0.102], [-0.027, -0.1, 10.955]], "positions_angstrom": {"Ga1": [5.69, 5.49, 4.15], "Ga2": [9.83, 1.01, 4.79], "Ga3": [9.52, 4.23, 11.1], "Ga4": [4.11, -0.54, 3.29], "Ga5": [3.78, 9.61, 0.17], "Ga6": [2.34, 6.7, 9.95], "Ga7": [9.78, 8.36, 5.24], "Ga8": [8.16, 7.44, -0.08], "Ga9": [10.02, 4.22, 5.88], "Ga10": [1.46, 1.82, 6.13], "Ga11": [1.55, 4.39, 7.52], "Ga12": [-0.01, 6.71, 0.47], "Ga13": [7.14, 2.9, 5.71], "Ga14": [5.01, 8.21, 5.47], "Ga15": [5.27, 1.11, 8.09], "In16": [8.59, 1.51, 8.51], "In17": [2.72, 9.09, 8.07], "In18": [6.26, 4.55, 12.26], "In19": [7.21, 10.22, 10.59], "In20": [3.75, 6.66, 1.92], "In21": [1.58, 0.93, 1.96], "In22": [7.14, 10.53, 5.3], "In23": [9.68, 1.56, 0.81], "In24": [7.26, 4.57, 8.95], "In25": [11.16, 9.44, 10.3], "In26": [0.88, 8.36, 2.6], "In27": [9.12, 5.59, 3.28], "In28": [4.13, 5.8, 7.1], "In29": [4.2, 4.17, -1.23], "O30": [9.85, 7.59, 10.16], "O31": [3.21, 2.49, 10.66], "O32": [10.76, 5.06, 7.33], "O33": [8.02, 0.63, 1.49], "O34": [9.54, 3.87, 1.92], "O35": [7.96, 1.67, 4.49], "O36": [6.08, 3.6, 10.45], "O37": [9.01, 0.54, 6.68], "O38": [3.69, 0.23, 8.37], "O39": [5.23, 7.38, 3.78], "O40": [9.3, 10.7, 9.89], "O41": [10.69, 9.85, 1.39], "O42": [1.63, 2.57, 7.81], "O43": [3.7, 7.79, 6.78], "O44": [4.45, 4.93, 2.85], "O45": [3.91, 9.66, 4.97], "O46": [2.21, 10.51, 0.02], "O47": [7.72, 8.63, 1.25], "O48": [5.56, 3.63, 4.93], "O49": [2.52, 4.99, 6.0], "O50": [9.61, 8.48, 7.1], "O51": [2.04, 9.99, 3.12], "O52": [8.32, 4.37, 5.25], "O53": [5.74, 2.71, 2.07], "O54": [2.07, 6.73, 3.03], "O55": [0.3, 5.04, -0.19], "O56": [-0.04, 4.95, 4.36], "O57": [3.71, 8.11, 9.82], "O58": [3.05, 5.4, 11.16], "O59": [10.59, 1.43, 3.07], "O60": [8.25, 6.23, 7.98], "O61": [0.65, 8.06, 4.85], "O62": [8.11, 5.48, 10.88], "O63": [6.79, 0.59, 8.94], "O64": [1.24, 7.59, 8.7], "O65": [5.65, 6.68, 0.85], "O66": [0.68, 2.01, 0.3], "O67": [3.73, 1.06, 2.41], "O68": [1.96, 3.17, 2.44], "O69": [5.79, 6.15, 5.9], "O70": [6.55, 8.85, 6.33], "O71": [7.79, 3.18, 7.49], "O72": [5.41, 5.67, 8.77], "O73": [10.7, 2.55, 5.58], "O74": [2.7, 5.26, 8.66], "O75": [1.02, 10.36, 8.58], "O76": [4.71, 2.93, 8.02], "O77": [8.9, 2.84, 10.13], "O78": [7.13, 5.43, 2.98], "O79": [0.73, 0.15, 5.84], "O80": [7.06, 8.27, 9.62], "O81": [9.15, 9.87, 4.26], "O82": [2.93, 2.13, 5.09], "O83": [6.08, 10.27, 3.39], "O84": [8.66, 7.05, 4.75], "O85": [10.09, 7.01, 2.05], "O86": [5.94, 1.32, 6.31], "O87": [4.17, 8.82, 1.79], "O88": [1.47, 7.77, 0.44], "O89": [5.23, 10.69, 0.02], "Zn90": [7.69, 8.19, 7.76], "Zn91": [10.29, 6.86, 8.16], "Zn92": [1.55, 6.1, 4.72], "Zn93": [0.2, 3.35, 3.21], "Zn94": [1.78, 3.77, 0.58], "Zn95": [10.51, 10.23, 7.29], "Zn96": [5.43, 7.18, 9.97], "Zn97": [4.33, 2.7, 6.2], "Zn98": [8.96, 9.74, 2.29], "Zn99": [1.98, 9.57, 5.04], "Zn100": [7.74, 6.07, 6.13], "Zn101": [6.83, 1.35, 2.84], "Zn102": [2.18, 1.23, 9.48], "Zn103": [4.72, 1.74, 0.7], "Zn104": [6.16, 8.3, 2.34], "Pd105": [3.87, 2.98, 3.33]}}, "gap_in_hse06_ev": 2.78, "gap_in_r2scan_ev": 1.63, "levels": [{"charges": "+1/0", "above_valence_edge_in_hse06_ev": 1.33, "below_conduction_edge_in_hse06_ev": 1.45, "above_valence_edge_in_r2scan_ev": 0.66}, {"charges": "0/−1", "above_valence_edge_in_hse06_ev": 1.44, "below_conduction_edge_in_hse06_ev": 1.35, "above_valence_edge_in_r2scan_ev": 0.92}, {"charges": "−1/−2", "above_valence_edge_in_hse06_ev": 3.93, "below_conduction_edge_in_hse06_ev": -1.15, "above_valence_edge_in_r2scan_ev": 2.64, "notes_on_hse06": ["Here it lies above the conduction edge, so charge −2 is at best metastable."]}, {"charges": "−2/−3", "above_valence_edge_in_hse06_ev": null, "below_conduction_edge_in_hse06_ev": null, "notes_on_hse06": ["Here there is no value, as our model of point charges can't reliably place the carriers of charge −3."]}, {"charges": "−1/−3", "above_valence_edge_in_hse06_ev": null, "below_conduction_edge_in_hse06_ev": null, "notes_on_hse06": ["Here there is no value, as our model of point charges can't reliably place the carriers of charge −3."]}], "vertical_levels": [{"from_charge": "+1", "to_charge": "0", "above_valence_edge_in_hse06_ev": 3.01, "below_conduction_edge_in_hse06_ev": -0.23, "notes_on_hse06": ["Here it lies within the conduction band."]}, {"from_charge": "0", "to_charge": "+1", "above_valence_edge_in_hse06_ev": 0.05, "below_conduction_edge_in_hse06_ev": 2.74}, {"from_charge": "0", "to_charge": "−1", "above_valence_edge_in_hse06_ev": 3.18, "below_conduction_edge_in_hse06_ev": -0.4, "notes_on_hse06": ["Here it lies within the conduction band."]}, {"from_charge": "−1", "to_charge": "0", "above_valence_edge_in_hse06_ev": 0.48, "below_conduction_edge_in_hse06_ev": 2.31}, {"from_charge": "−2", "to_charge": "−1", "above_valence_edge_in_hse06_ev": 2.49, "below_conduction_edge_in_hse06_ev": 0.3}], "u_by_charge_in_hse06_ev": {"0": 0.1, "−1": 2.5}, "states_in_hse06": [{"charge": "+1", "unpaired_electrons": 0, "carriers": "on or beside the defect", "lowest_of_the_charges_tried_at_fermi_levels": "unknown, as one charge has no reliable energy", "formation_energy_in_r2scan_ev": 3.32, "correction_included_in_hse06_ev": 0.16, "bonds_of_the_added_Pd": "O at 1.92, O at 1.95, O at 1.98, O at 2.01, O at 2.11, O at 2.15 Å", "other_minima": [{"uncorrected_energy_over_this_in_hse06_ev": 0.76, "unpaired_electrons": 2}], "unpaired_electrons_tried_in_either_method": [0, 2, 4], "starts": {"HSE06": 2, "r²SCAN": 27}, "largest_force_ev_per_angstrom": 0.026, "relaxed_positions_of_atoms_that_moved_over_0.15_angstrom": {"Ga3": [10.07, 3.63, 11.11], "Ga8": [8.06, 7.55, -0.15], "Ga12": [-0.23, 6.67, 0.5], "In18": [6.52, 4.68, 12.05], "In19": [7.09, 10.33, 10.57], "In20": [3.83, 6.59, 2.05], "In21": [1.69, 1.05, 1.96], "In23": [9.65, 1.03, 1.16], "In24": [7.49, 4.59, 8.99], "O31": [3.09, 2.52, 10.53], "O33": [7.63, 1.16, 1.23], "O41": [10.54, 9.81, 1.4], "O44": [3.88, 5.0, 3.61], "O46": [2.12, 10.59, 0.13], "O47": [7.63, 8.79, 1.21], "O48": [5.61, 3.34, 4.54], "O49": [2.6, 4.93, 6.12], "O53": [4.92, 3.48, 1.74], "O55": [0.44, 5.08, -0.08], "O58": [3.17, 5.48, 11.23], "O61": [0.62, 8.21, 4.71], "O62": [8.08, 5.64, 10.9], "O66": [0.31, 2.24, 0.51], "O67": [3.93, 1.21, 2.56], "O68": [2.11, 3.13, 2.41], "O69": [5.85, 5.75, 5.96], "O71": [7.63, 3.16, 7.41], "O76": [4.59, 2.87, 7.92], "O77": [9.04, 3.22, 9.7], "O80": [6.93, 8.36, 9.6], "O82": [2.88, 2.24, 4.97], "O85": [9.96, 7.15, 2.11], "O88": [1.29, 7.77, 0.45], "O89": [5.1, 10.8, 0.02], "Zn92": [1.91, 5.68, 4.49], "Zn94": [2.06, 3.98, 0.62], "Zn97": [4.39, 2.68, 6.03], "Zn98": [9.06, 8.99, 2.47], "Zn101": [6.88, 1.1, 2.92], "Zn102": [2.28, 1.28, 9.2]}}, {"charge": "0", "unpaired_electrons": 1, "carriers": "on or beside the defect", "lowest_of_the_charges_tried_at_fermi_levels": "unknown, as one charge has no reliable energy", "formation_energy_in_r2scan_ev": 3.99, "bonds_of_the_added_Pd": "O at 1.98, O at 1.99, O at 2.01, O at 2.11, O at 2.24 Å", "atoms_with_most_spin": [{"atom": "Pd105", "spin": 0.63}, {"atom": "O68", "spin": 0.17, "from_the_added_atom_angstrom": 2.1, "bonds": "Zn at 1.94, Zn at 2.01, Pd at 2.11, In at 2.18 Å"}], "other_minima": [{"uncorrected_energy_over_this_in_hse06_ev": 0.1, "unpaired_electrons": 1}, {"uncorrected_energy_over_this_in_hse06_ev": 1.08, "unpaired_electrons": 3}], "unpaired_electrons_tried_in_either_method": [1, 3], "starts": {"HSE06": 4, "r²SCAN": 23}, "largest_force_ev_per_angstrom": 0.005, "relaxed_positions_of_atoms_that_moved_over_0.15_angstrom": {"Ga3": [10.07, 3.57, 11.16], "Ga8": [8.04, 7.51, -0.16], "Ga9": [10.17, 4.28, 5.84], "Ga12": [-0.25, 6.63, 0.5], "In18": [6.59, 4.62, 12.11], "In19": [7.09, 10.29, 10.55], "In20": [3.9, 6.62, 2.04], "In23": [9.64, 0.95, 1.16], "In24": [7.52, 4.58, 9.03], "O33": [7.65, 1.04, 1.23], "O41": [10.55, 9.76, 1.38], "O44": [4.03, 4.93, 3.46], "O48": [5.74, 3.65, 5.0], "O49": [2.68, 4.84, 6.11], "O53": [5.58, 2.96, 2.07], "O55": [0.43, 5.04, -0.06], "O56": [0.1, 4.94, 4.3], "O58": [3.2, 5.45, 11.24], "O61": [0.59, 8.23, 4.71], "O66": [0.28, 2.15, 0.47], "O76": [4.54, 2.85, 7.94], "O77": [9.02, 3.17, 9.76], "O85": [9.98, 7.12, 2.12], "O88": [1.29, 7.72, 0.47], "O89": [5.1, 10.77, -0.03], "Zn92": [2.03, 5.5, 4.41], "Zn94": [2.05, 3.99, 0.69], "Zn97": [4.34, 2.73, 6.0], "Zn98": [9.07, 8.99, 2.47], "Zn102": [2.29, 1.25, 9.28], "Pd105": [3.9, 2.96, 3.18]}}, {"charge": "−1", "unpaired_electrons": 0, "carriers": "on or beside the defect", "lowest_of_the_charges_tried_at_fermi_levels": "unknown, as one charge has no reliable energy", "formation_energy_in_r2scan_ev": 4.9, "correction_included_in_hse06_ev": 0.12, "bonds_of_the_added_Pd": "O at 1.97, O at 2.01, O at 2.02, O at 2.03 Å", "other_minima": [{"uncorrected_energy_over_this_in_hse06_ev": 0.23, "unpaired_electrons": 0}], "unpaired_electrons_tried_in_either_method": [0, 2], "starts": {"HSE06": 2, "r²SCAN": 23}, "largest_force_ev_per_angstrom": 0.027, "relaxed_positions_of_atoms_that_moved_over_0.15_angstrom": {"Ga2": [9.79, 0.95, 4.98], "Ga10": [1.25, 1.73, 6.46], "Ga15": [5.13, 1.21, 7.92], "In16": [8.36, 1.59, 8.38], "In20": [3.91, 6.67, 1.9], "In21": [1.44, 0.73, 2.05], "In23": [9.78, 1.32, 0.34], "In25": [11.4, 9.2, 10.31], "In26": [1.09, 7.99, 3.04], "In28": [4.17, 5.64, 7.01], "O33": [8.08, 0.67, 1.31], "O37": [8.79, 0.45, 6.69], "O40": [9.18, 10.71, 9.52], "O41": [10.63, 10.16, 1.09], "O42": [1.45, 2.55, 8.1], "O44": [4.63, 4.88, 2.71], "O48": [5.57, 3.78, 5.05], "O49": [2.66, 4.53, 6.04], "O51": [2.02, 9.82, 3.09], "O54": [2.41, 6.52, 3.26], "O56": [-0.01, 4.74, 4.31], "O59": [10.71, 1.3, 3.37], "O61": [0.67, 8.29, 5.02], "O63": [6.57, 0.78, 8.97], "O64": [1.2, 7.59, 8.85], "O65": [5.78, 6.71, 0.76], "O66": [0.62, 2.25, 0.82], "O67": [3.55, 1.07, 2.42], "O68": [2.03, 3.58, 2.76], "O71": [7.63, 3.27, 7.49], "O73": [10.51, 2.49, 5.96], "O76": [4.46, 2.96, 7.84], "O77": [9.06, 2.84, 10.02], "O79": [0.44, 0.1, 6.05], "O82": [2.68, 1.52, 5.42], "O85": [10.25, 7.06, 2.24], "O88": [1.54, 7.71, 0.59], "Zn92": [1.97, 4.94, 4.22], "Zn93": [0.05, 3.15, 2.97], "Zn94": [1.93, 3.83, 0.76], "Zn95": [10.29, 10.21, 7.58], "Zn97": [4.1, 2.7, 5.77], "Zn99": [1.97, 10.02, 5.06], "Zn101": [6.99, 1.34, 2.78], "Zn102": [2.31, 1.16, 9.42], "Pd105": [3.98, 3.02, 2.7]}}, {"charge": "−2", "unpaired_electrons": 1, "carriers": "on or beside the defect", "lowest_of_the_charges_tried_at_fermi_levels": "unknown, as one charge has no reliable energy", "formation_energy_in_r2scan_ev": 7.54, "correction_included_in_hse06_ev": 0.45, "bonds_of_the_added_Pd": "O at 2.10, O at 2.16, O at 2.19, O at 2.31, Zn at 2.81 Å", "atoms_with_most_spin": [{"atom": "Pd105", "spin": 0.76}], "other_minima": [{"uncorrected_energy_over_this_in_hse06_ev": -0.23, "unpaired_electrons": 1, "carriers": "some trapped elsewhere in the film"}, {"uncorrected_energy_over_this_in_hse06_ev": -0.15, "unpaired_electrons": 1, "carriers": "some spread over the cell"}], "unpaired_electrons_tried_in_either_method": [1, 3], "starts": {"HSE06": 4, "r²SCAN": 20}, "largest_force_ev_per_angstrom": 0.016, "relaxed_positions_of_atoms_that_moved_over_0.15_angstrom": {"Ga2": [9.81, 0.95, 4.98], "Ga3": [9.63, 4.11, 11.12], "Ga8": [7.93, 7.36, 0.03], "Ga10": [1.26, 1.71, 6.48], "Ga15": [5.11, 1.23, 7.92], "In16": [8.36, 1.59, 8.39], "In18": [6.44, 4.49, 12.23], "In20": [3.99, 6.69, 1.89], "In21": [1.46, 0.71, 2.03], "In23": [9.81, 1.27, 0.31], "In25": [11.38, 9.16, 10.31], "In26": [1.12, 7.93, 3.03], "In28": [4.16, 5.61, 6.98], "O30": [9.76, 7.57, 10.31], "O33": [8.13, 0.63, 1.3], "O37": [8.79, 0.46, 6.7], "O39": [5.36, 7.42, 3.73], "O40": [9.17, 10.68, 9.5], "O41": [10.66, 10.13, 1.09], "O42": [1.44, 2.53, 8.12], "O44": [4.76, 4.96, 2.65], "O48": [5.6, 3.82, 5.05], "O49": [2.63, 4.52, 6.04], "O51": [2.0, 9.77, 3.08], "O53": [6.0, 2.63, 1.91], "O54": [2.52, 6.53, 3.31], "O56": [-0.01, 4.78, 4.37], "O58": [3.24, 5.45, 11.16], "O59": [10.71, 1.28, 3.36], "O61": [0.68, 8.27, 5.02], "O62": [8.26, 5.4, 10.84], "O63": [6.56, 0.76, 8.93], "O64": [1.18, 7.58, 8.86], "O65": [6.01, 6.72, 0.61], "O66": [0.67, 2.17, 0.7], "O67": [3.56, 0.96, 2.41], "O68": [1.86, 3.64, 2.69], "O71": [7.65, 3.28, 7.48], "O73": [10.53, 2.5, 5.95], "O76": [4.45, 2.98, 7.82], "O77": [9.11, 2.79, 10.01], "O78": [7.26, 5.5, 2.94], "O79": [0.44, 0.09, 6.06], "O82": [2.68, 1.49, 5.43], "O85": [10.28, 7.03, 2.25], "O88": [1.5, 7.67, 0.59], "Zn92": [1.99, 4.92, 4.18], "Zn93": [0.01, 3.15, 3.01], "Zn94": [1.94, 3.81, 0.76], "Zn95": [10.28, 10.21, 7.59], "Zn96": [5.38, 7.2, 9.8], "Zn97": [4.12, 2.68, 5.69], "Zn98": [9.13, 9.81, 2.26], "Zn99": [1.96, 10.0, 5.04], "Zn101": [7.05, 1.36, 2.77], "Zn104": [6.32, 8.49, 2.46], "Pd105": [3.95, 3.03, 2.9]}}, {"charge": "−3", "unpaired_electrons": 0, "carriers": "some trapped elsewhere in the film", "lowest_of_the_charges_tried_at_fermi_levels": "unknown, as one charge has no reliable energy", "bonds_of_the_added_Pd": "O at 1.98, O at 2.01, O at 2.02, O at 2.04, Zn at 3.01 Å", "shortest_new_or_shortened_unbridged_contacts_between_the_films_cations": ["In17–Zn99 at 2.70 Å"], "trapped_pairs": [{"what": "a pair of electrons", "mainly_on": [{"atom": "In17", "share": 0.34, "from_the_added_atom_angstrom": 7.1, "bonds": "O at 2.15, O at 2.27, Zn at 2.70 Å"}]}], "other_minima": [{"uncorrected_energy_over_this_in_hse06_ev": 0.49, "unpaired_electrons": 0, "carriers": "some spread over the cell"}, {"uncorrected_energy_over_this_in_hse06_ev": 0.5, "unpaired_electrons": 0}, {"uncorrected_energy_over_this_in_hse06_ev": 0.64, "unpaired_electrons": 2, "carriers": "some away from the defect"}], "unpaired_electrons_tried_in_either_method": [0, 2], "starts": {"HSE06": 6, "r²SCAN": 25}, "largest_force_ev_per_angstrom": 0.025, "relaxed_positions_of_atoms_that_moved_over_0.15_angstrom": {"Ga1": [5.79, 5.41, 4.04], "Ga2": [9.76, 0.94, 5.02], "Ga3": [9.6, 4.0, 11.14], "Ga8": [7.88, 7.35, 0.04], "Ga10": [1.23, 1.69, 6.49], "Ga14": [5.04, 8.03, 5.45], "Ga15": [4.94, 1.41, 7.91], "In16": [8.08, 1.57, 8.4], "In17": [2.72, 9.05, 7.64], "In18": [6.45, 4.5, 12.19], "In20": [3.98, 6.68, 1.86], "In21": [1.41, 0.69, 2.09], "In22": [6.99, 10.56, 5.27], "In23": [9.93, 1.1, -0.02], "In25": [11.48, 9.15, 10.32], "In26": [1.1, 7.96, 2.94], "In28": [4.3, 5.44, 6.93], "In29": [4.12, 4.25, -1.33], "O30": [9.64, 7.54, 10.36], "O32": [10.84, 5.15, 7.23], "O33": [8.2, 0.71, 1.27], "O34": [9.39, 3.92, 1.97], "O37": [8.67, 0.49, 6.72], "O38": [3.59, 0.33, 8.44], "O39": [5.33, 7.31, 3.68], "O40": [8.72, 10.59, 9.41], "O41": [10.65, 10.1, 1.09], "O42": [1.48, 2.63, 8.05], "O43": [3.92, 7.47, 6.81], "O44": [4.7, 4.85, 2.58], "O45": [3.97, 9.5, 4.94], "O49": [2.66, 4.51, 5.93], "O51": [2.01, 9.78, 3.16], "O53": [5.88, 2.59, 1.88], "O54": [2.47, 6.51, 3.22], "O55": [0.32, 5.0, -0.04], "O56": [0.01, 4.68, 4.26], "O58": [3.18, 5.48, 11.13], "O59": [10.72, 1.25, 3.44], "O61": [0.61, 8.23, 4.91], "O62": [8.18, 5.31, 10.85], "O63": [6.24, 1.1, 9.21], "O64": [1.02, 7.59, 8.96], "O65": [5.96, 6.69, 0.61], "O66": [0.54, 2.25, 0.87], "O67": [3.47, 1.05, 2.5], "O68": [2.06, 3.53, 2.71], "O69": [5.91, 6.12, 5.78], "O71": [7.57, 3.31, 7.46], "O73": [10.5, 2.47, 5.97], "O74": [2.66, 5.39, 8.58], "O75": [0.35, 10.94, 9.22], "O76": [4.42, 3.23, 7.71], "O77": [9.07, 2.75, 9.94], "O79": [0.34, 0.08, 6.14], "O82": [2.66, 1.44, 5.44], "O84": [8.8, 7.02, 4.81], "O85": [10.24, 7.0, 2.21], "O88": [1.46, 7.65, 0.63], "O89": [5.24, 10.69, 0.25], "Zn92": [1.98, 4.92, 4.12], "Zn93": [0.01, 3.08, 2.91], "Zn94": [1.91, 3.78, 0.74], "Zn95": [10.2, 10.29, 7.67], "Zn96": [5.31, 7.23, 9.77], "Zn97": [4.03, 2.68, 5.55], "Zn98": [9.09, 9.91, 2.25], "Zn99": [1.91, 9.83, 5.18], "Zn101": [7.04, 1.34, 2.71], "Zn103": [5.12, 1.91, 0.11], "Zn104": [6.23, 8.54, 2.47], "Pd105": [4.01, 2.96, 2.55]}}]}